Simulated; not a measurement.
{"formula": "ZrGe2O6", "space_group": "C2/c", "property": "point defect", "of": {"defect": "interstitial Zr"}, "method": {"name": "r²SCAN supercell at one k-point, searched from several starting structures in PBEsol, corrected for its size, and set against HSE06's band edges", "program": "VASP 6.6.1, with our DFT code for the band edges and the permittivity, and pydefect 0.10.1 for the correction"}, "notes": ["Charges from +4 to +2 were calculated, in a supercell of 72 atoms whose images lie 10.2 Å apart. There, at one mean-value k-point, away from Γ, VASP relaxed six defect structures with PBEsol, and then, with r²SCAN, the best at each charge that the defect held. A relaxation stops, often at its first step in the second functional, once it is predicted to gain under 4 meV more in the first or 8 meV in the second, and that gain is counted. One that runs out of steps may have up to 50 meV left. The size correction (after Kumagai and Oba) uses a static permittivity of 7.7 to 9.5 by axis.", "Only its likeliest places were calculated, so a lower one may have been missed.", "The remaining notes are on the crystal's structure and ground state.", "The gap in r²SCAN is typically 20 to 30% too narrow, by our tests."], "caution": "Some of these results are doubtful; see the notes after them.", "structure": {"cell": {"a": 10.239, "b": 9.358, "c": 5.659, "beta": 109.38}, "sites": [["Zr", "4e", 0, 0.1094, 0.25], ["Ge", "8f", 0.2014, 0.4182, 0.2507], ["O", "8f", 0.1159, 0.0618, 0.6303], ["O", "8f", 0.1339, 0.492, 0.9538], ["O", "8f", 0.1455, 0.2426, 0.23]], "relaxed_in": "r²SCAN", "starting_structure": "a calculated one from the Alexandria database"}, "values": {"stable_charges": null, "transition_levels": null, "formation_energy_with_fermi_level_at_valence_band_top_eV": null, "formation_energy_with_fermi_level_in_mid_gap_eV": null}, "ground_state": {"method": "r²SCAN", "program": "our DFT code", "energy_above_hull_meV_per_atom": 69, "magnetic_order": "none"}, "notes_on_the_results": {"notes": ["The band edges are HSE06's, by our DFT code, 6.1 eV apart. Aligned by the mean electrostatic potential, HSE06's valence-band top lies 0.83 eV below r²SCAN's, and its conduction-band bottom 0.37 eV above r²SCAN's, whose gap is 4.86 eV with the supercell's settings. Unless it is said below, a deep level stays put while those edges move, so its depth changes by that edge's shift.", "The defect's levels aren't settled, since at a charge of +4, +3 and +2 the whole cell rearranged. Started from the same rearrangement, the perfect supercell gains nothing that matters in PBEsol, so the rearrangement is the defect's own, and reaches too far for this cell.", "These further numbers aren't settled. States at a charge of +4, +3 and +2 aren't counted, since the whole cell rearranged. If they are counted, then by r²SCAN's own states, at +4, +3 and +2, (+4/+2) lies 2.68 eV below the conduction-band bottom, and the uncounted state at a charge of +3 misses being stable by 0.02 eV. The formation energy in mid-gap is then 1.98 eV, under the conditions of growth that favour the defect most."], "on_the_method": {"known_error": "This sort of defect wasn't checked systematically, but donors' levels deeper than 0.1 eV were 0.4 eV from measured ones on average, and anion vacancies' 0.6 eV; formation energies were 0.5 eV off for Schottky and Frenkel pairs, nearly all in halides, and a like calculation of neutral oxygen vacancies was 0.8 eV off."}}, "run_times": {"this_property": ["Our DFT code, r²SCAN single point (18 atoms, 36 k-points): 9 s on 4 vCPUs (AMD EPYC).", "Our DFT code, HSE06 single point with band energies (18 atoms, 24 k-points, bands at 1 k-point): 59 s on 16 vCPUs (AMD EPYC).", "Our DFT code, r²SCAN single point with band energies (18 atoms, 75 k-points, bands at 4 k-points): 16 s on 4 vCPUs (AMD EPYC).", "Our DFT code, r²SCAN DFPT Γ-point phonons, permittivity and Born charges with their ground state (18 atoms, 36 k-points, further k-points of its own for the field's response): 51 s on 16 vCPUs (AMD EPYC).", "pydefect, finite-size charge corrections, 10 runs: 2 to 3 s each on 4 vCPUs (AMD EPYC), summing to 28 s.", "Its runs, timed or not, include those on the perfect crystal, and any on an element, but not those behind its hull of competing phases."]}}